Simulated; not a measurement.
{"formula": "CoS2", "space_group": "Pa-3", "property": "orbital make-up of the electronic states", "method": {"name": "r²SCAN, with Löwdin's projections of the states", "program": "our DFT code", "known_error": "In our tests on 61 crystals, our DFT code and VASP agreed within 0.05 eV on a centre and 1 point on a share nine times in ten, but another choice of orbitals often changes a share by 10 to 60% of itself, and typically moves a centre by 0.1 eV, or by 0.3 for an early metal's d and 0.7 for a metal's p."}, "notes": ["Our DFT code projects the states on free atoms' orbitals, made orthogonal by Löwdin's method, and our own script averages over energy, so counts and shares are approximate.", "A shell's centre is the mean energy of the middle 80% of its filled states, over all its element's atoms, and its marks are the means around their 10% and 90% points. Its count includes its share of the bonds, so a formally empty shell has one too.", "Energies are from the Fermi level, and states are counted down to −12 eV, or −17 for S 3p. A shell may have gaps between its marks, so its centre is a mean and needn't be a level. Weight in a distant band can pull a mark far out, and the centre too.", "Densities of states are of both spins, and are converged to about 5%, except beside narrow peaks and in dips. Those at the Fermi level are averaged over about 0.1 eV, so beside a steep edge they take in its tail.", "The rest of the states lies in shells that aren't named, such as most elements' outer s, or in no orbital, as between the atoms. Most metals' empty p shells aren't projected on, so their neighbours' counts and shares take in part of that weight.", "The remaining notes are on the crystal's structure and ground state.", "Without a U, r²SCAN can turn an insulating sulfide or selenide with moments into a metal, as r²SCAN did GaV₄S₈ in our tests, though most such metals had no gap in HSE06 either.", "r²SCAN can give a metal moments that are too large, or that the real one lacks, and can choose the wrong order."], "caution": "The crystal's structure or ground state is in some doubt; see the notes after the results.", "values": {"filled_shells": {"Co 3d": {"electrons_per_atom": 7.7, "centre_eV": -2.18, "lower_mark_eV": -4.8, "upper_mark_eV": -1.1}, "S 3p": {"electrons_per_atom": 4.3, "centre_eV": -5.31, "lower_mark_eV": -8.6, "upper_mark_eV": -2.4}}, "states_at_the_fermi_level_per_eV_per_atom": 0.32, "mean_states_per_eV_per_atom_in_ranges_from_the_fermi_level": {"−1.5 to 0 eV": 0.58, "−0.3 to 0 eV": 0.26, "0 to 0.3 eV": 0.36, "0 to 1.5 eV": 0.39}, "shares_at_the_fermi_level_percent": {"Co 3d": 50, "S 3p": 45, "the rest": 6}, "states_at_the_fermi_level_per_eV_per_atom_of_its_element": {"Co 3d": 0.48, "S 3p": 0.22}}, "structure": {"cell": {"a": 5.527}, "sites": [["Co", "4a", 0, 0, 0], ["S", "8c", 0.3904, 0.3904, 0.3904]], "relaxed_in": "r²SCAN", "starting_structure": "a measured one from the Crystallography Open Database"}, "ground_state": {"method": "r²SCAN", "program": "our DFT code", "energy_above_hull_meV_per_atom": 0, "magnetic_order": "ferromagnetic"}, "notes_on_the_results": {"notes": ["Within 1.5 eV of the Fermi level the density of states, per eV and atom and averaged over about 0.1 eV, is highest (1.98) at −1.40 eV. It stays above half of that from −2.43 to −1.23 eV. Unaveraged, it is under 0.002, as in a gap or a very light band, from about −1.23 to −1.03 eV.", "The remaining notes are on the crystal's structure and ground state.", "The Co ions lie on a symmetry axis and, by a rough count from the net moment, may have their d level partly filled, and no run started from a Jahn–Teller distortion that alternates from ion to ion. So r²SCAN could have missed a gap that needs such a distortion, or an order of the orbitals or charges."]}, "run_times": {"this_property": ["Our DFT code, r²SCAN single point with density of states (12 atoms, 7×7×7 k-mesh, 12×12×12 k-mesh for the density of states, spin-polarised): 14 s on 16 vCPUs (AMD EPYC)."]}}